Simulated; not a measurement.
{"formula": "EuMnO3", "space_group": "Pnma", "property": "the elastic constants, and the bulk, shear and Young's moduli", "method": {"name": "small strains, starting from the crystal as relaxed in PBE+U (U = 3.9 eV on Mn)", "program": "our DFT code", "run_in": "PBE+U", "as_run": ["Our DFT code strained the relaxed crystal, in PBE+U."], "in_general": "The cell is strained slightly along each independent direction, its atoms are relaxed, and the elastic constants are read from the stresses, in the ground state's own method and magnetic order. The moduli are Hill's means for a dense polycrystal at 0 K. They say how a perfect crystal gives at first, and nothing of when it yields or breaks. Our DFT code, VASP or ABINIT gives the forces and stresses, and our own scripts fit the constants to them. Outside our DFT code they also relax the atoms, and they correct VASP's stress for its cutoff."}, "notes": ["Our DFT code strained the relaxed crystal, in PBE+U."], "values": {"bulk_modulus_in_GPa": 143, "shear_modulus_in_GPa": 57, "Young's_modulus_in_GPa": 151}, "structure": {"cell": {"a": 5.596, "b": 7.759, "c": 5.464}, "sites": [["Eu", "4c", 0.048, 0.25, 0.4911], ["Mn", "4a", 0, 0, 0], ["O", "4c", 0.4771, 0.25, 0.5828], ["O", "8d", 0.2025, 0.5429, 0.7055]], "relaxed_in": "PBE+U (U = 3.9 eV on Mn)", "starting_structure": "a measured one from the Crystallography Open Database"}, "notes_on_the_results": {"notes": ["Elastic constants in GPa (atoms relaxed under strains of about 2%, x along a and y in the plane of a and b): C₁₁ = 172, C₁₂ = 117, C₁₃ = 101, C₂₂ = 220, C₂₃ = 121, C₃₃ = 235, C₄₄ = 73.5, C₅₅ = 42.8, C₆₆ = 87.0.", "A polycrystal, by Hill's mean: bulk modulus 143 GPa, shear modulus 57.1 GPa, Young's modulus 151 GPa, Poisson's ratio 0.32."]}, "run_times": {"this_calculation": ["Our DFT code, PBE+U relaxation in a fixed cell for the elastic constants, 6 runs (20 atoms, 1,152 k-points, spin-polarised): from 6.1 min (5 steps) to 17 min (6 steps) on 32 vCPUs, summing to 65 min.", "Our DFT code, PBE+U relaxation in a fixed cell for the elastic constants (20 atoms, 1,152 k-points, spin-polarised, 5 steps): 13 min on 16 vCPUs (Intel Xeon).", "Together these used 38 vCPU-hours."]}}